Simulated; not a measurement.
{"series": "recombinative desorption, as the face changes (reaction: Br* + H* → HBr(g); crystal: Ge; cover of the other sites: H)", "what_changes": "the face", "about": "These values are gathered from the members' own records, and the series may have further members that aren't given here. A pair of members is compared in the methods that have both. The methods disagree on it if two put it in opposite orders, each by more than any stated margin, and it's otherwise too close to tell if one is within that margin. Signs are counted likewise. A percentage is null where the mean size is within the margin. Agreement between methods doesn't show that they're right.", "quantities": [{"quantity": "the barrier from the lowest earlier minimum on the surface to the saddle, in eV", "methods_and_checks": [{"for": ["(001)-2×1, at the two atoms of one dimer (Ge–Br and Ge–H)", "(110), at two bonded surface atoms (Ge–Br and Ge–H)"], "about": "Plane-wave PAW DFT on slabs in the DFT code, with no zero-point terms. A learned potential proposed the structures, r²SCAN+rVV10 converged them, and any other method is a single point on those. This sort of step missed our check against measurements. Against 6 measured barriers to the desorption of H₂ from Si, Ge and diamond, and of HCl and HBr from Ge, with zero-point terms added and the lowest of our mechanisms for each, r²SCAN+rVV10 was off by 0.33 eV on average (15% of their mean size), and too high in 4. On the same structures the error was 0.34 eV (15%) in HSE06-D3(BJ), 0.43 eV (19%) in rev-vdW-DF2, 0.49 eV (21%) in RPBE. Of 8 differences over 0.3 eV between those cases, r²SCAN+rVV10 had the right sign in 8, and was off by 0.63 eV (39%) on average. Most of the references rest on desorption peaks with an assumed prefactor, and are uncertain by about 15%. The largest misses, on diamond, are each for one mechanism. RPBE has no dispersion term, so can put a state that dispersion binds, as it does a large adsorbed molecule, far too high. The methods' agreement is therefore also counted without it. A value “on a cluster” is a hybrid's on the slab, corrected to the named method on a cluster that is cut from it, and so isn't independent of that hybrid's."}, {"for": ["(111), at two neighbouring top atoms (Ge–Br and Ge–H)"], "about": "Plane-wave PAW DFT on slabs in the DFT code, with no zero-point terms. A learned potential proposed the structures, r²SCAN+rVV10 converged them, and any other method is a single point on those. This sort of step missed our check against measurements. Against 6 measured barriers to the desorption of H₂ from Si, Ge and diamond, and of HCl and HBr from Ge, with zero-point terms added and the lowest of our mechanisms for each, r²SCAN+rVV10 was off by 0.33 eV on average (15% of their mean size), and too high in 4. On the same structures the error was 0.34 eV (15%) in HSE06-D3(BJ), 0.43 eV (19%) in rev-vdW-DF2, 0.49 eV (21%) in RPBE. Of 8 differences over 0.3 eV between those cases, r²SCAN+rVV10 had the right sign in 8, and was off by 0.63 eV (39%) on average. Most of the references rest on desorption peaks with an assumed prefactor, and are uncertain by about 15%. The largest misses, on diamond, are each for one mechanism. RPBE has no dispersion term, so can put a state that dispersion binds, as it does a large adsorbed molecule, far too high. The methods' agreement is therefore also counted without it."}], "members": [{"member": "(001)-2×1, at the two atoms of one dimer (Ge–Br and Ge–H)", "note": "Its own record lists a doubt. Its saddle is very loose, or another motion's.", "r²SCAN+rVV10": 1.98, "HSE06-D3(BJ)": 1.94, "rev-vdW-DF2": 1.6, "RPBE": 1.59, "ωB97M-V on a cluster": 1.96}, {"member": "(110), at two bonded surface atoms (Ge–Br and Ge–H)", "r²SCAN+rVV10": 2.02, "CCSD(T) on a cluster": 2.14, "HSE06-D3(BJ)": 2.02, "rev-vdW-DF2": 1.68, "RPBE": 1.65, "ωB97M-V on a cluster": 2.15}, {"member": "(111), at two neighbouring top atoms (Ge–Br and Ge–H)", "note": "The path rises with no saddle."}], "agreement": {"margin": 0.03, "all methods but RPBE and ωB97M-V on a cluster and CCSD(T) on a cluster": {"on_each_member's_sign": {"agree": 2, "disagree": 0}, "on_each_pair's_order": {"agree": 1, "disagree": 0}}, "all methods": {"on_each_member's_sign": {"agree": 2, "disagree": 0}, "on_each_pair's_order": {"agree": 1, "disagree": 0}}, "HSE06-D3(BJ) against r²SCAN+rVV10": {"on_each_member's_sign": {"agree": 2, "disagree": 0}, "on_each_pair's_order": {"agree": 1, "disagree": 0}, "mean_difference": -0.02, "mean_absolute_difference_as_percent_of_the_mean_size": 1.0, "mean_absolute_difference_in_changes_between_members_as_percent_of_their_mean_size": 100.0}, "rev-vdW-DF2 against r²SCAN+rVV10": {"on_each_member's_sign": {"agree": 2, "disagree": 0}, "on_each_pair's_order": {"agree": 1, "disagree": 0}, "mean_difference": -0.36, "mean_absolute_difference_as_percent_of_the_mean_size": 18.0, "mean_absolute_difference_in_changes_between_members_as_percent_of_their_mean_size": 100.0}, "RPBE against r²SCAN+rVV10": {"on_each_member's_sign": {"agree": 2, "disagree": 0}, "on_each_pair's_order": {"agree": 1, "disagree": 0}, "mean_difference": -0.38, "mean_absolute_difference_as_percent_of_the_mean_size": 19.0, "mean_absolute_difference_in_changes_between_members_as_percent_of_their_mean_size": 50.0}, "ωB97M-V on a cluster against r²SCAN+rVV10": {"on_each_member's_sign": {"agree": 2, "disagree": 0}, "on_each_pair's_order": {"agree": 1, "disagree": 0}, "mean_difference": 0.055, "mean_absolute_difference_as_percent_of_the_mean_size": 3.7, "mean_absolute_difference_in_changes_between_members_as_percent_of_their_mean_size": 375.0}}}, {"quantity": "the largest rise on the whole way from the reactants to the products, any desorption included, in eV", "methods_and_checks": [{"for": ["(001)-2×1, at the two atoms of one dimer (Ge–Br and Ge–H)", "(110), at two bonded surface atoms (Ge–Br and Ge–H)"], "about": "Plane-wave PAW DFT on slabs in the DFT code, with no zero-point terms. A learned potential proposed the structures, r²SCAN+rVV10 converged them, and any other method is a single point on those. This sort of step missed our check against measurements. Against 6 measured barriers to the desorption of H₂ from Si, Ge and diamond, and of HCl and HBr from Ge, with zero-point terms added and the lowest of our mechanisms for each, r²SCAN+rVV10 was off by 0.33 eV on average (15% of their mean size), and too high in 4. On the same structures the error was 0.34 eV (15%) in HSE06-D3(BJ), 0.43 eV (19%) in rev-vdW-DF2, 0.49 eV (21%) in RPBE. Of 8 differences over 0.3 eV between those cases, r²SCAN+rVV10 had the right sign in 8, and was off by 0.63 eV (39%) on average. Most of the references rest on desorption peaks with an assumed prefactor, and are uncertain by about 15%. The largest misses, on diamond, are each for one mechanism. RPBE has no dispersion term, so can put a state that dispersion binds, as it does a large adsorbed molecule, far too high. The methods' agreement is therefore also counted without it. A value “on a cluster” is a hybrid's on the slab, corrected to the named method on a cluster that is cut from it, and so isn't independent of that hybrid's."}, {"for": ["(111), at two neighbouring top atoms (Ge–Br and Ge–H)"], "about": "Plane-wave PAW DFT on slabs in the DFT code, with no zero-point terms. A learned potential proposed the structures, r²SCAN+rVV10 converged them, and any other method is a single point on those. This sort of step missed our check against measurements. Against 6 measured barriers to the desorption of H₂ from Si, Ge and diamond, and of HCl and HBr from Ge, with zero-point terms added and the lowest of our mechanisms for each, r²SCAN+rVV10 was off by 0.33 eV on average (15% of their mean size), and too high in 4. On the same structures the error was 0.34 eV (15%) in HSE06-D3(BJ), 0.43 eV (19%) in rev-vdW-DF2, 0.49 eV (21%) in RPBE. Of 8 differences over 0.3 eV between those cases, r²SCAN+rVV10 had the right sign in 8, and was off by 0.63 eV (39%) on average. Most of the references rest on desorption peaks with an assumed prefactor, and are uncertain by about 15%. The largest misses, on diamond, are each for one mechanism. RPBE has no dispersion term, so can put a state that dispersion binds, as it does a large adsorbed molecule, far too high. The methods' agreement is therefore also counted without it."}], "members": [{"member": "(001)-2×1, at the two atoms of one dimer (Ge–Br and Ge–H)", "note": "Its own record lists a doubt.", "r²SCAN+rVV10": 2.3, "HSE06-D3(BJ)": 2.31, "rev-vdW-DF2": 1.89, "RPBE": 1.61, "ωB97M-V on a cluster": 2.35}, {"member": "(110), at two bonded surface atoms (Ge–Br and Ge–H)", "r²SCAN+rVV10": 2.3, "CCSD(T) on a cluster": 2.34, "HSE06-D3(BJ)": 2.35, "rev-vdW-DF2": 1.87, "RPBE": 1.65, "ωB97M-V on a cluster": 2.38}, {"member": "(111), at two neighbouring top atoms (Ge–Br and Ge–H)", "note": "No saddle was found.", "r²SCAN+rVV10": 2.59, "HSE06-D3(BJ)": 2.65, "rev-vdW-DF2": 2.13, "RPBE": 1.8}], "agreement": {"margin": 0.03, "all methods but RPBE and ωB97M-V on a cluster and CCSD(T) on a cluster": {"on_each_member's_sign": {"agree": 3, "disagree": 0}, "on_each_pair's_order": {"agree": 2, "disagree": 0, "too_close_to_tell": 1}}, "all methods": {"on_each_member's_sign": {"agree": 3, "disagree": 0}, "on_each_pair's_order": {"agree": 2, "disagree": 0, "too_close_to_tell": 1}}, "HSE06-D3(BJ) against r²SCAN+rVV10": {"on_each_member's_sign": {"agree": 3, "disagree": 0}, "on_each_pair's_order": {"agree": 2, "disagree": 0, "too_close_to_tell": 1}, "mean_difference": 0.04, "mean_absolute_difference_as_percent_of_the_mean_size": 1.7, "mean_absolute_difference_in_changes_between_members_as_percent_of_their_mean_size": 17.2}, "rev-vdW-DF2 against r²SCAN+rVV10": {"on_each_member's_sign": {"agree": 3, "disagree": 0}, "on_each_pair's_order": {"agree": 2, "disagree": 0, "too_close_to_tell": 1}, "mean_difference": -0.433, "mean_absolute_difference_as_percent_of_the_mean_size": 18.1, "mean_absolute_difference_in_changes_between_members_as_percent_of_their_mean_size": 17.2}, "RPBE against r²SCAN+rVV10": {"on_each_member's_sign": {"agree": 3, "disagree": 0}, "on_each_pair's_order": {"agree": 2, "disagree": 0, "too_close_to_tell": 1}, "mean_difference": -0.71, "mean_absolute_difference_as_percent_of_the_mean_size": 29.6, "mean_absolute_difference_in_changes_between_members_as_percent_of_their_mean_size": 48.3}, "ωB97M-V on a cluster against r²SCAN+rVV10": {"on_each_member's_sign": {"agree": 2, "disagree": 0}, "on_each_pair's_order": {"agree": 0, "disagree": 0, "too_close_to_tell": 1}, "mean_difference": 0.065, "mean_absolute_difference_as_percent_of_the_mean_size": 2.8, "mean_absolute_difference_in_changes_between_members_as_percent_of_their_mean_size": null}}}, {"quantity": "the reaction energy, in eV", "methods_and_checks": [{"for": ["(001)-2×1, at the two atoms of one dimer (Ge–Br and Ge–H)", "(110), at two bonded surface atoms (Ge–Br and Ge–H)"], "about": "Plane-wave PAW DFT on slabs in the DFT code, with no zero-point terms. A learned potential proposed the structures, r²SCAN+rVV10 converged them, and any other method is a single point on those. This sort of step missed our check against measurements. Against 6 measured barriers to the desorption of H₂ from Si, Ge and diamond, and of HCl and HBr from Ge, with zero-point terms added and the lowest of our mechanisms for each, r²SCAN+rVV10 was off by 0.33 eV on average (15% of their mean size), and too high in 4. On the same structures the error was 0.34 eV (15%) in HSE06-D3(BJ), 0.43 eV (19%) in rev-vdW-DF2, 0.49 eV (21%) in RPBE. Of 8 differences over 0.3 eV between those cases, r²SCAN+rVV10 had the right sign in 8, and was off by 0.63 eV (39%) on average. Most of the references rest on desorption peaks with an assumed prefactor, and are uncertain by about 15%. The largest misses, on diamond, are each for one mechanism. RPBE has no dispersion term, so can put a state that dispersion binds, as it does a large adsorbed molecule, far too high. The methods' agreement is therefore also counted without it. A value “on a cluster” is a hybrid's on the slab, corrected to the named method on a cluster that is cut from it, and so isn't independent of that hybrid's."}, {"for": ["(111), at two neighbouring top atoms (Ge–Br and Ge–H)"], "about": "Plane-wave PAW DFT on slabs in the DFT code, with no zero-point terms. A learned potential proposed the structures, r²SCAN+rVV10 converged them, and any other method is a single point on those. This sort of step missed our check against measurements. Against 6 measured barriers to the desorption of H₂ from Si, Ge and diamond, and of HCl and HBr from Ge, with zero-point terms added and the lowest of our mechanisms for each, r²SCAN+rVV10 was off by 0.33 eV on average (15% of their mean size), and too high in 4. On the same structures the error was 0.34 eV (15%) in HSE06-D3(BJ), 0.43 eV (19%) in rev-vdW-DF2, 0.49 eV (21%) in RPBE. Of 8 differences over 0.3 eV between those cases, r²SCAN+rVV10 had the right sign in 8, and was off by 0.63 eV (39%) on average. Most of the references rest on desorption peaks with an assumed prefactor, and are uncertain by about 15%. The largest misses, on diamond, are each for one mechanism. RPBE has no dispersion term, so can put a state that dispersion binds, as it does a large adsorbed molecule, far too high. The methods' agreement is therefore also counted without it."}], "members": [{"member": "(001)-2×1, at the two atoms of one dimer (Ge–Br and Ge–H)", "note": "Its own record lists a doubt.", "r²SCAN+rVV10": 2.3, "HSE06-D3(BJ)": 2.31, "rev-vdW-DF2": 1.89, "RPBE": 1.59, "ωB97M-V on a cluster": 2.35}, {"member": "(110), at two bonded surface atoms (Ge–Br and Ge–H)", "r²SCAN+rVV10": 2.3, "CCSD(T) on a cluster": 2.34, "HSE06-D3(BJ)": 2.35, "rev-vdW-DF2": 1.87, "RPBE": 1.46, "ωB97M-V on a cluster": 2.38}, {"member": "(111), at two neighbouring top atoms (Ge–Br and Ge–H)", "r²SCAN+rVV10": 2.59, "HSE06-D3(BJ)": 2.65, "rev-vdW-DF2": 2.13, "RPBE": 1.8}], "agreement": {"margin": 0.03, "all methods but RPBE and ωB97M-V on a cluster and CCSD(T) on a cluster": {"on_each_member's_sign": {"agree": 3, "disagree": 0}, "on_each_pair's_order": {"agree": 2, "disagree": 0, "too_close_to_tell": 1}}, "all methods": {"on_each_member's_sign": {"agree": 3, "disagree": 0}, "on_each_pair's_order": {"agree": 2, "disagree": 1}}, "HSE06-D3(BJ) against r²SCAN+rVV10": {"on_each_member's_sign": {"agree": 3, "disagree": 0}, "on_each_pair's_order": {"agree": 2, "disagree": 0, "too_close_to_tell": 1}, "mean_difference": 0.04, "mean_absolute_difference_as_percent_of_the_mean_size": 1.7, "mean_absolute_difference_in_changes_between_members_as_percent_of_their_mean_size": 17.2}, "rev-vdW-DF2 against r²SCAN+rVV10": {"on_each_member's_sign": {"agree": 3, "disagree": 0}, "on_each_pair's_order": {"agree": 2, "disagree": 0, "too_close_to_tell": 1}, "mean_difference": -0.433, "mean_absolute_difference_as_percent_of_the_mean_size": 18.1, "mean_absolute_difference_in_changes_between_members_as_percent_of_their_mean_size": 17.2}, "RPBE against r²SCAN+rVV10": {"on_each_member's_sign": {"agree": 3, "disagree": 0}, "on_each_pair's_order": {"agree": 2, "disagree": 0, "too_close_to_tell": 1}, "mean_difference": -0.78, "mean_absolute_difference_as_percent_of_the_mean_size": 32.5, "mean_absolute_difference_in_changes_between_members_as_percent_of_their_mean_size": 44.8}, "ωB97M-V on a cluster against r²SCAN+rVV10": {"on_each_member's_sign": {"agree": 2, "disagree": 0}, "on_each_pair's_order": {"agree": 0, "disagree": 0, "too_close_to_tell": 1}, "mean_difference": 0.065, "mean_absolute_difference_as_percent_of_the_mean_size": 2.8, "mean_absolute_difference_in_changes_between_members_as_percent_of_their_mean_size": null}}}]}